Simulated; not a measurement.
{"formula": "VCrMnGa", "space_group": "F-43m", "property": "magnetocrystalline anisotropy and orbital moments", "method": {"name": "r²SCAN with spin–orbit coupling, by second variation with a local stand-in for r²SCAN's exchange–correlation kernel in the spins' response", "program": "dft", "known_error": "We haven't tested its orbital moments against measurements."}, "notes": ["In the calculated order, spins are opposed in all of the Cr–V pairs at 2.57 Å and in all of the Mn–V pairs at 2.57 Å. The real crystal's pattern can be another.", "Orbital moments are means over a site's atoms, within atomic spheres, in second variation, and positive where parallel to the atom's spin.", "The finest k-mesh has 729 points, with 42 empty bands and a smearing of 0.1 eV.", "The remaining notes are on the crystal's structure and ground state.", "r²SCAN puts the magnetic metals Cr, Fe and Co too low in energy beside many of their compounds, so one that has been made can seem unstable, most of all where that element is among its competing phases.", "r²SCAN can give a metal moments that are too large, or that the real one lacks, and can choose the wrong order."], "structure": {"cell": {"a": 5.926}, "sites": [["V", "4a", 0, 0, 0], ["Cr", "4c", 0.25, 0.25, 0.25], ["Mn", "4d", 0.75, 0.75, 0.75], ["Ga", "4b", 0.5, 0.5, 0.5]], "relaxed_in": "r²SCAN", "starting_structure": "a calculated one from the Open Quantum Materials Database"}, "values": {"anisotropy_constant_MJ_per_m3": null, "spin_magnetisation_T": 0.68, "orbital_moments_μB": {"spins along a": {"V": -0.016, "Cr": -0.009, "Mn": 0.012}}}, "ground_state": {"method": "r²SCAN", "program": "dft", "energy_above_hull_meV_per_atom": 10, "magnetic_order": "ferrimagnetic"}, "notes_on_the_results": {"notes": ["Spin–orbit coupling is added to the collinear state by second variation. In r²SCAN the spin moments within atomic spheres are V −1.58, Cr 2.22, Mn 2.56, Ga −0.05 μB.", "The crystal and its order are cubic, so to second order in the coupling no direction is favoured. The fourth-order constant that is left isn't calculated. In a metal it is usually some hundredths of a MJ/m³, but can be much more where an atom has a large orbital moment."]}, "run_times": {"this_property": ["r²SCAN single point with force-theorem magnetic anisotropy (4 atoms, 9×9×9 k-mesh, spin-polarised): 28 s on 4 vCPUs (AMD EPYC)."]}}